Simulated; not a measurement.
{"formula": "Sc4Sb2PSe", "space_group": "P2/m", "property": "plasma frequency and Fermi velocity", "method": {"name": "r²SCAN", "program": "The DFT code and BoltzTraP2 26.3.1", "known_error": "In our tests on 28 metals, its plasma frequencies missed the measured ones by 13% in the median and were mostly too high, most of all in the magnets Fe and FeSn, at 1.7 and 2.6 times the measured."}, "notes": ["BoltzTraP2 interpolated the bands from 846 irreducible k-points. The sums over the Fermi surface are at 300 K, without spin–orbit coupling. The plasma frequency is Drude's, unscreened. All electrons are taken to have one mean free path λ, which isn't calculated. Correlations that make electrons heavier are left out."], "values": {"plasma_frequency_eV": 3.55, "rms_fermi_velocity_1e5_m_per_s": 6.04, "resistivity_times_mean_free_path_1e-16_ohm_m2": 23.8, "lowest_plasma_frequency_eV": 3.36, "highest_plasma_frequency_eV": 3.68, "resistivity_times_mean_free_path_along_best_axis_1e-16_ohm_m2": 22.8, "resistivity_times_mean_free_path_along_worst_axis_1e-16_ohm_m2": 25.7}, "structure": {"cell": {"a": 6.869, "b": 3.96, "c": 6.95, "beta": 109.08}, "sites": [["Sc", "2m", 0.2331, 0, 0.7258], ["Sc", "2n", 0.246, 0.5, 0.2682], ["Sb", "1a", 0, 0, 0], ["Sb", "1e", 0.5, 0.5, 0], ["P", "1f", 0, 0.5, 0.5], ["Se", "1g", 0.5, 0, 0.5]], "relaxed_in": "r²SCAN", "starting_structure": "a calculated one from the Alexandria database"}, "ground_state": {"method": "r²SCAN", "program": "dft", "energy_above_hull_meV_per_atom": 55, "magnetic_order": "none"}, "notes_on_the_results": {"notes": ["The plasma frequency is 3.68 eV along b, 3.61 at 5° from a and 3.36 at 5° from the normal to the ab plane, with a root mean square of 3.55. On their own k-mesh, these sums have 0.30 states per eV and atom at the Fermi level.", "The resistivity times λ is 22.8 × 10⁻¹⁶ Ω m² along b, 22.9 at 8° from a and 25.7 at 8° from the normal to the ab plane, with a harmonic mean of 23.8."]}, "run_times": {"this_property": ["r²SCAN single point with band energies, 5 runs (8 atoms, 250 k-points): from 11 s (bands at 113 k-points) to 18 s (bands at 846 k-points) on 16 vCPUs (AMD EPYC), summing to 66 s.", "BoltzTraP2, band interpolation and Boltzmann transport, 3 runs (8 atoms, 6 bands): from 6 s (330 irreducible k-points) to 9 s (846 irreducible k-points) on 4 vCPUs (Intel Xeon), summing to 22 s.", "Together these used 19 vCPU-minutes."]}}